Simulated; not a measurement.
{"formula": "LaCo2Ga", "space_group": "Pmma", "property": "orbital make-up of the electronic states", "method": {"name": "r²SCAN, with Löwdin's projections of the states", "program": "our DFT code", "known_error": "In our tests on 61 crystals, our DFT code and VASP agreed within 0.05 eV on a centre and 1 point on a share nine times in ten, but another choice of orbitals often changes a share by 10 to 60% of itself, and typically moves a centre by 0.1 eV, or by 0.3 for an early metal's d and 0.7 for a metal's p."}, "notes": ["Our DFT code projects the states on free atoms' orbitals, made orthogonal by Löwdin's method, and our own script averages over energy, so counts and shares are approximate.", "A shell's centre is the mean energy of the middle 80% of its filled states, over all its element's atoms, and its marks are the means around their 10% and 90% points. Its count includes its share of the bonds, so a formally empty shell has one too.", "Energies are from the Fermi level, and states are counted down to −12 eV, or −17 for La 5d, Ga 4s and Ga 4p. A shell may have gaps between its marks, so its centre is a mean and needn't be a level. Weight in a distant band can pull a mark far out, and the centre too.", "Densities of states are of both spins, and are converged to about 5%, except beside narrow peaks and in dips. Those at the Fermi level are averaged over about 0.1 eV, so beside a steep edge they take in its tail.", "The rest of the states lies in shells that aren't named, such as most elements' outer s, or in no orbital, as between the atoms. Most metals' empty p shells aren't projected on, so their neighbours' counts and shares take in part of that weight.", "The d shell of La is wide enough to take in part of the neighbours' states, so its weight in the filled states and at the Fermi level can be too high.", "The f shell of La is empty in the free atom, so its count is mixed in from other states, and its weight in the filled states and at the Fermi level depends much on the projection.", "The remaining notes are on the crystal's structure and ground state.", "r²SCAN puts the magnetic metals Cr, Fe and Co too low in energy beside many of their compounds, so one that has been made can seem unstable, most of all where that element is among its competing phases.", "r²SCAN can give a metal moments that are too large, or that the real one lacks, and can choose the wrong order."], "caution": "The crystal's structure or ground state is in some doubt; see the notes after the results.", "structure": {"cell": {"a": 5.205, "b": 3.938, "c": 7.153}, "sites": [["La", "2e", 0.25, 0, 0.3211], ["Co", "2b", 0, 0.5, 0], ["Co", "2e", 0.25, 0, 0.9285], ["Ga", "2f", 0.25, 0.5, 0.7037]], "relaxed_in": "r²SCAN", "starting_structure": "a calculated one from the Alexandria database"}, "values": {"filled_shells": {"La 5d": {"electrons_per_atom": 2.3, "centre_eV": -2.38, "lower_mark_eV": -5.9, "upper_mark_eV": -0.4}, "La 4f": {"electrons_per_atom": 0.2, "centre_eV": -1.5, "lower_mark_eV": -4.0, "upper_mark_eV": -0.2}, "Co 3d": {"electrons_per_atom": 7.7, "centre_eV": -2.59, "lower_mark_eV": -4.3, "upper_mark_eV": -0.9}, "Ga 4s": {"electrons_per_atom": 1.3, "centre_eV": -6.54, "lower_mark_eV": -8.0, "upper_mark_eV": -2.9}, "Ga 4p": {"electrons_per_atom": 2.3, "centre_eV": -2.32, "lower_mark_eV": -5.2, "upper_mark_eV": -0.4}}, "states_at_the_fermi_level_per_eV_per_atom": 0.82, "mean_states_per_eV_per_atom_in_ranges_from_the_fermi_level": {"−1.5 to 0 eV": 0.79, "−0.3 to 0 eV": 0.81, "0 to 0.3 eV": 0.79, "0 to 1.5 eV": 0.95}, "shares_at_the_fermi_level_percent": {"Co 3d": 51, "La 5d": 19, "Ga 4p": 18, "La 4f": 4, "Ga 4s": 2, "the rest": 8}, "states_at_the_fermi_level_per_eV_per_atom_of_its_element": {"La 5d": 0.61, "La 4f": 0.12, "Co 3d": 0.84, "Ga 4s": 0.052, "Ga 4p": 0.58}}, "ground_state": {"method": "r²SCAN", "program": "our DFT code", "energy_above_hull_meV_per_atom": 55, "magnetic_order": "antiferromagnetic", "kind_of_order_is_decided_in_this_method": false}, "notes_on_the_results": {"notes": ["Within 1.5 eV of the Fermi level the density of states, per eV and atom and averaged over about 0.1 eV, is highest (1.29) at the lower end of that range. Within 1.5 eV of the Fermi level it is lowest (0.63) at −0.75 eV.", "The remaining notes are on the crystal's structure and ground state.", "The magnetic order is undecided, since the lowest states are too close to rank with confidence."]}, "run_times": {"this_property": ["Our DFT code, r²SCAN single point with density of states (16 atoms, 189 k-points, 1,105-point k-mesh for the density of states, spin-polarised): 4.8 min on 16 vCPUs (AMD EPYC)."]}}